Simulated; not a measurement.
{"material": "amorphous SiO₂/largely crystalline HfO₂ with an oxide layer of C, at 10.9×10¹⁴ cations/cm²", "family": "thinner and thicker dipole layers between amorphous silica and largely crystalline hafnia", "design": {"dopant": "C", "codopant": null, "share": 50, "cations": 12}, "added_cations_1e14_per_cm2": {"C": 10.88}, "method": "Learned potentials made this structure. NEP89 quenched the two films, and PET-MAD relaxed them, and then, with every mass set to 25 u, melted the middle of the stack at 5000 K, held it at 3200 K for 4.5 ps, cooled it to 1400 K in 9 ps and then to 100 K, and relaxed it. r²SCAN at 500 eV (PAW, Γ point, dipole correction) then relaxed it for up to 12 steps, towards 0.12 eV/Å. Atoms tagged 0 stayed where the potentials put them, and those tagged 2 moved as one body. The undoped stacks' and crystalline oxides' values were calculated beforehand in the DFT code, with the same PAW files. A threshold shift is the vacuum step of a blank, which is the same stack with a layer of HfO₂, less this stack's. In trials with C alone, at eight cations a cell, no chain of bonds joined the silica to the hafnia in 12 of 16 cells. The shift of such a cell is that of two separate faces with the oxide between them, and not of a bonded gate stack. About half of the carbon was free CO₂. The blank's layer has as many cations as this one. What HSE06 adds to the blank is taken from a blank with eight. No cell was tested for whether bonds still join the silica to the hafnia.", "check_against_measurements": "At this dose the method failed its check. With La, Al and Y, mean shifts from the blank were 0.37 V off, where predicting no shift gives 0.29, though the three came out in the measured order. From the stack with no layer, which wasn't the check's zero, they were 0.20 V off. The measured values were interpolated or scaled from other doses, and the other elements and quantities are unchecked at this one. No measured shift was compared for C.", "limits": "There is no silicon channel, gate metal or fixed charge, and the layer was put at the interface by hand. The potentials have no explicit long-range electrostatics. PET-MAD's energies favour large dipoles more than r²SCAN's do, so it probably exaggerates differences between layers. The slab's free faces can set its gap. The melt's height is fixed by an assumed volume for each oxide, which the added thickness mostly repeats.", "note": "This is one small glass. Its step scatters from glass to glass by 0.6 to 1.2 V, depending on the layer, so only the mean of many is a prediction. A state's shares are as the DFT code divides it among the atoms, and another division would give other shares.", "zero_of_the_shifts": "The blank only adds HfO₂ to HfO₂, which should shift nothing, yet its vacuum step lies 0.41 ± 0.05 V from that of the stack with no layer, for an unknown cause. So the zero of these shifts is unsure by about that much, and those from the blank were mostly more negative than the measured ones.", "r2SCAN": {"vacuum_step_hafnia_less_silica_eV": 0.424, "slab_gap_eV": 3.458, "highest_filled_state_shares": {"O": 0.95, "Si": 0.0, "Hf": 0.05, "C": 0.0}, "lowest_empty_state_shares": {"O": 0.36, "Si": 0.0, "Hf": 0.04, "C": 0.59}, "threshold_shift_V": -2.294, "largest_force_left_eV_per_angstrom": 0.712, "dopants": {"C": {"effective_coordination_number": 1.92, "oxygen_bond_angstrom": 1.158, "share_of_its_oxygens_on_Si": 0.0, "share_of_its_oxygens_on_Hf": 0.04}}, "Si_O_Si_bridges": 48, "oxygens_on_one_Si": 0, "O_O_bonds": 1}, "structure_from_the_learned_potentials": {"cell_angstrom": [10.5, 10.5, 32.0], "elements": "O Si Si O Si Si O O O O O O O O Si Si O Si O O Si O Si O O O O O O O O O Si Si Si Si O Si O O O O O O O O O Si Si Si O O Si O Si Si Si O O Si O Si O O O O O O O O Si O O O O Hf O Hf Hf O O Hf O O Hf O O O O O O O O O Hf O O O O Hf Hf O Hf Hf Hf O O Hf O Hf O O Hf Hf Hf O Hf O Hf Hf O Hf O O O O O O O O O O O O Hf O O Hf O O Hf Hf O O O C O O O O O O O O O O O C O C O O O O C C C O C O C O C C O O C O C O", "tags": "001111010100100111101010100001111000001110011111100001000101111000001001212112212111211222221112121212211222212222211212111111122121111222211212111111111111111111111111111111111111", "positions_angstrom": [[3.792, 8.636, 7.589], [7.759, 6.128, 5.856], [9.792, 1.107, 9.333], [5.514, 9.458, 12.19], [0.05, 8.697, 8.866], [2.093, 9.52, 10.981], [2.529, 9.743, 5.66], [4.038, 5.289, 9.784], [0.84, 8.974, 7.463], [9.676, 7.34, 8.927], [9.82, 1.981, 7.992], [0.315, 0.647, 5.972], [1.09, 8.631, 10.098], [5.934, 2.507, 5.566], [5.158, 8.145, 8.33], [5.826, 0.501, 11.763], [8.053, 3.462, 11.773], [3.185, 1.177, 9.009], [4.55, 1.48, 12.079], [5.305, 6.587, 7.948], [0.826, 1.432, 11.85], [7.894, 6.068, 7.467], [4.823, 5.329, 11.205], [7.062, 10.428, 5.52], [6.505, 3.056, 9.606], [6.581, 5.103, 5.408], [7.075, 1.338, 7.718], [5.059, 8.904, 5.283], [7.426, 7.683, 5.447], [5.073, 8.299, 9.917], [3.096, 8.564, 11.773], [6.1, 0.522, 10.168], [7.435, 4.131, 10.416], [0.003, 4.905, 5.995], [1.467, 10.311, 6.745], [2.9, 5.617, 5.789], [6.392, 8.9, 7.588], [5.436, 4.038, 5.873], [4.164, 4.061, 11.988], [2.558, 1.432, 21.117], [8.564, 1.465, 10.3], [0.161, 3.307, 5.842], [8.515, 2.015, 5.669], [6.406, 5.252, 10.915], [1.31, 10.402, 12.1], [0.598, 1.51, 10.227], [3.183, 2.504, 9.977], [8.423, 1.888, 11.863], [6.096, 1.606, 8.964], [7.073, 1.446, 6.099], [10.377, 5.223, 7.594], [4.625, 1.343, 8.297], [3.629, 8.592, 5.953], [8.65, 4.865, 9.618], [6.535, 8.962, 5.949], [9.963, 1.967, 6.372], [4.356, 5.309, 8.213], [2.023, 2.44, 12.28], [9.2, 5.596, 5.274], [3.492, 2.63, 11.581], [3.043, 10.431, 10.034], [4.654, 8.269, 11.484], [9.64, 10.025, 9.047], [1.372, 5.433, 5.321], [4.016, 4.548, 5.202], [2.956, 5.472, 7.415], [5.168, 4.098, 7.489], [2.117, 0.875, 7.819], [7.189, 1.044, 12.499], [3.246, 7.139, 5.381], [9.157, 5.873, 8.447], [0.7, 1.496, 19.086], [4.234, 7.42, 26.798], [9.134, 9.119, 12.907], [0.737, 10.234, 26.753], [5.972, 0.01, 22.644], [4.238, 9.115, 23.129], [0.736, 3.614, 25.263], [4.237, 8.866, 25.276], [8.751, 4.274, 20.743], [5.988, 5.029, 24.781], [2.482, 5.293, 22.633], [9.518, 6.825, 21.129], [0.696, 3.833, 23.086], [4.235, 3.613, 25.265], [9.453, 1.731, 21.245], [4.311, 4.139, 15.158], [5.988, 10.279, 24.791], [0.735, 4.979, 26.738], [7.734, 10.233, 26.752], [7.738, 4.98, 26.738], [2.486, 5.028, 24.782], [7.768, 3.859, 23.122], [9.515, 9.285, 21.169], [2.521, 0.025, 22.654], [7.733, 2.176, 26.794], [8.399, 6.058, 13.642], [7.733, 7.42, 26.797], [4.258, 1.154, 22.945], [5.985, 6.276, 26.368], [7.735, 7.895, 21.476], [4.234, 2.174, 26.796], [0.736, 8.867, 25.278], [0.864, 2.586, 21.454], [7.606, 2.606, 21.537], [2.486, 2.499, 24.981], [9.486, 7.753, 24.986], [7.736, 8.867, 25.277], [9.484, 10.279, 24.796], [5.982, 5.313, 22.642], [5.985, 7.752, 24.985], [2.485, 10.28, 24.794], [9.485, 6.274, 26.368], [9.484, 1.032, 26.377], [2.485, 6.275, 26.368], [0.749, 9.118, 23.148], [9.498, 5.273, 22.54], [0.736, 2.176, 26.793], [9.477, 0.105, 22.663], [5.985, 1.028, 26.375], [4.226, 6.414, 22.939], [0.748, 7.902, 21.552], [5.413, 2.101, 15.085], [2.518, 1.013, 14.848], [0.731, 6.394, 22.923], [10.213, 4.272, 20.71], [7.689, 1.128, 22.947], [9.485, 2.5, 24.982], [4.24, 10.232, 26.75], [0.221, 2.197, 16.319], [4.237, 4.979, 26.738], [4.233, 3.886, 23.126], [5.26, 9.957, 18.202], [0.774, 1.12, 22.88], [4.232, 7.869, 21.528], [9.486, 5.028, 24.78], [5.984, 2.5, 24.982], [7.734, 3.615, 25.264], [2.486, 7.754, 24.986], [0.218, 6.004, 16.926], [4.238, 2.626, 21.515], [2.486, 1.03, 26.376], [7.729, 9.112, 23.11], [0.736, 7.42, 26.797], [6.673, 8.469, 14.744], [9.669, 2.287, 15.837], [2.2, 4.936, 17.485], [2.497, 9.173, 21.167], [5.84, 6.768, 16.079], [3.872, 9.706, 15.368], [5.961, 9.164, 21.154], [7.753, 6.398, 22.866], [2.484, 6.732, 21.118], [7.756, 7.562, 19.032], [5.957, 6.722, 21.117], [1.658, 6.153, 12.625], [7.202, 0.723, 18.169], [2.035, 6.595, 13.628], [5.966, 1.435, 21.088], [6.234, 0.084, 18.186], [4.751, 6.735, 12.022], [4.791, 2.983, 17.974], [8.61, 2.379, 15.378], [0.719, 9.781, 18.412], [9.348, 9.421, 14.003], [9.271, 5.328, 13.866], [3.195, 0.106, 15.101], [9.578, 9.724, 15.101], [4.467, 2.856, 19.035], [10.149, 4.61, 14.109], [6.242, 7.617, 15.398], [5.957, 3.924, 21.187], [0.712, 0.384, 18.745], [7.829, 6.515, 18.512], [2.387, 7.038, 14.641], [9.884, 1.693, 12.576], [4.864, 3.123, 15.111], [7.886, 5.494, 17.994], [1.214, 5.473, 17.201], [2.524, 3.91, 21.173]]}, "structure_after_r2SCAN": {"cell_angstrom": [10.5, 10.5, 32.0], "elements": "O Si Si O Si Si O O O O O O O O Si Si O Si O O Si O Si O O O O O O O O O Si Si Si Si O Si O O O O O O O O O Si Si Si O O Si O Si Si Si O O Si O Si O O O O O O O O Si O O O O Hf O Hf Hf O O Hf O O Hf O O O O O O O O O Hf O O O O Hf Hf O Hf Hf Hf O O Hf O Hf O O Hf Hf Hf O Hf O Hf Hf O Hf O O O O O O O O O O O O Hf O O Hf O O Hf Hf O O O C O O O O O O O O O O O C O C O O O O C C C O C O C O C C O O C O C O", "tags": "001111010100100111101010100001111000001110011111100001000101111000001001212112212111211222221112121212211222212222211212111111122121111222211212111111111111111111111111111111111111", "positions_angstrom": [[3.792, 8.636, 7.589], [7.759, 6.128, 5.856], [9.8, 1.107, 9.337], [5.531, 9.42, 12.189], [0.057, 8.687, 8.864], [2.097, 9.482, 10.967], [2.529, 9.743, 5.66], [4.051, 5.261, 9.782], [0.84, 8.974, 7.463], [9.665, 7.344, 8.92], [9.82, 1.981, 7.992], [0.315, 0.647, 5.972], [1.111, 8.581, 10.079], [5.934, 2.507, 5.566], [5.158, 8.145, 8.33], [5.834, 0.465, 11.766], [8.067, 3.443, 11.772], [3.188, 1.156, 9.013], [4.558, 1.438, 12.099], [5.305, 6.587, 7.948], [0.825, 1.394, 11.853], [7.894, 6.068, 7.467], [4.826, 5.293, 11.208], [7.062, 10.428, 5.52], [6.506, 3.044, 9.616], [6.581, 5.103, 5.408], [7.075, 1.338, 7.718], [5.059, 8.904, 5.283], [7.426, 7.683, 5.447], [5.055, 8.289, 9.917], [3.092, 8.542, 11.79], [6.095, 0.509, 10.167], [7.444, 4.118, 10.422], [0.003, 4.905, 5.995], [1.467, 10.311, 6.745], [2.9, 5.617, 5.789], [6.392, 8.9, 7.588], [5.436, 4.038, 5.873], [4.175, 4.02, 11.984], [3.136, 1.052, 20.828], [8.565, 1.451, 10.298], [0.161, 3.307, 5.842], [8.515, 2.015, 5.669], [6.413, 5.228, 10.939], [1.272, 10.35, 12.066], [0.603, 1.51, 10.231], [3.184, 2.465, 10.002], [8.424, 1.867, 11.862], [6.097, 1.599, 8.966], [7.073, 1.446, 6.099], [10.377, 5.223, 7.594], [4.625, 1.343, 8.297], [3.629, 8.592, 5.953], [8.647, 4.86, 9.614], [6.535, 8.962, 5.949], [9.963, 1.967, 6.372], [4.356, 5.309, 8.213], [2.04, 2.368, 12.317], [9.2, 5.596, 5.274], [3.5, 2.589, 11.602], [3.046, 10.399, 10.024], [4.649, 8.24, 11.488], [9.664, 10.024, 9.058], [1.372, 5.433, 5.321], [4.016, 4.548, 5.202], [2.956, 5.472, 7.415], [5.168, 4.098, 7.489], [2.117, 0.875, 7.819], [7.198, 1.01, 12.496], [3.246, 7.139, 5.381], [9.157, 5.873, 8.447], [1.361, 1.66, 18.734], [4.828, 7.051, 26.53], [8.957, 8.851, 12.522], [1.33, 9.866, 26.485], [6.558, -0.363, 22.379], [4.831, 8.745, 22.848], [1.33, 3.246, 24.995], [4.83, 8.497, 25.008], [9.335, 3.888, 20.43], [6.582, 4.661, 24.514], [3.072, 4.924, 22.37], [10.099, 6.45, 20.871], [1.281, 3.479, 22.82], [4.829, 3.245, 24.997], [10.063, 1.348, 20.968], [4.043, 3.35, 14.97], [6.582, 9.911, 24.524], [1.329, 4.611, 26.47], [8.328, 9.865, 26.485], [8.332, 4.612, 26.47], [3.08, 4.66, 24.514], [8.376, 3.487, 22.835], [10.1, 8.913, 20.907], [3.102, -0.353, 22.381], [8.327, 1.807, 26.526], [8.052, 6.174, 14.487], [8.327, 7.052, 26.529], [4.835, 0.778, 22.682], [6.579, 5.907, 26.1], [8.33, 7.522, 21.237], [4.828, 1.805, 26.528], [1.33, 8.499, 25.01], [1.453, 2.226, 21.208], [8.209, 2.23, 21.25], [3.08, 2.131, 24.713], [10.08, 7.384, 24.719], [8.33, 8.498, 25.009], [10.078, 9.911, 24.529], [6.576, 4.935, 22.372], [6.579, 7.384, 24.717], [3.079, 9.912, 24.526], [10.079, 5.906, 26.1], [10.078, 0.664, 26.109], [3.079, 5.907, 26.1], [1.341, 8.758, 22.87], [10.084, 4.898, 22.274], [1.33, 1.808, 26.525], [10.075, -0.261, 22.396], [6.579, 0.66, 26.107], [4.82, 6.046, 22.662], [1.333, 7.52, 21.291], [5.065, 1.28, 15.29], [2.189, 0.422, 14.984], [1.319, 6.03, 22.655], [10.802, 3.899, 20.44], [8.28, 0.763, 22.66], [10.079, 2.132, 24.715], [4.834, 9.863, 26.482], [-0.299, 1.828, 16.296], [4.831, 4.611, 26.471], [4.833, 3.523, 22.86], [6.106, 10.19, 18.072], [1.37, 0.761, 22.627], [4.822, 7.49, 21.256], [10.08, 4.66, 24.513], [6.578, 2.132, 24.714], [8.328, 3.246, 24.996], [3.08, 7.386, 24.718], [0.732, 5.846, 17.84], [4.821, 2.244, 21.274], [3.079, 0.662, 26.108], [8.322, 8.751, 22.844], [1.33, 7.052, 26.529], [6.613, 8.948, 15.21], [9.182, 2.026, 15.788], [2.558, 4.436, 17.95], [3.084, 8.791, 20.892], [5.821, 7.282, 16.621], [3.483, 8.995, 15.12], [6.563, 8.795, 20.879], [8.34, 6.028, 22.613], [3.072, 6.341, 20.836], [8.353, 7.236, 18.753], [6.558, 6.34, 20.84], [1.567, 5.632, 12.124], [8.181, 0.671, 18.434], [1.769, 6.016, 13.202], [6.536, 1.061, 20.819], [7.136, 0.177, 18.284], [4.735, 6.704, 12.005], [5.366, 3.07, 17.781], [8.157, 2.226, 15.289], [1.458, 10.011, 17.863], [9.248, 9.183, 13.598], [8.937, 5.415, 14.506], [2.837, -0.543, 15.054], [9.558, 9.51, 14.667], [5.064, 2.739, 18.814], [9.834, 4.67, 14.516], [6.208, 8.117, 15.912], [6.544, 3.548, 20.914], [1.407, 0.577, 18.299], [8.224, 6.199, 18.224], [1.954, 6.406, 14.277], [9.881, 1.654, 12.573], [4.553, 2.317, 15.129], [8.088, 5.197, 17.665], [1.643, 5.134, 17.909], [3.121, 3.54, 20.918]]}, "run_times": ["melt and quench of 2 cells with the learned potential PET-MAD, 64 runs (180 atoms): 2,877 to 6,051 s each on 4 vCPUs (AMD EPYC, Intel Xeon).", "r²SCAN relaxation, 117 runs (180 atoms): 285 to 1,718 s each on 16 vCPUs (AMD EPYC, Intel Xeon).", "HSE06 single point, 3 runs (180 atoms): 545 to 676 s each on 16 vCPUs (AMD EPYC).", "r²SCAN relaxation, 4 runs (180 atoms): 902 to 1,943 s each on 16 vCPUs (AMD EPYC, Intel Xeon)."]}